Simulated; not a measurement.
{"formula": "YBiO4", "space_group": "P2/c", "property": "quasiparticle band gap", "method": {"name": "G₀W₀ from r²SCAN, without phonons or spin–orbit coupling, but for the values that name the coupling", "program": "dft", "known_error": "In our tests on nine simple compounds of Tl, Pb or Bi, G₀W₀ from r²SCAN was 0.3 eV too wide on average with spin–orbit coupling."}, "notes": ["For the gap with spin–orbit coupling, each band edge is moved as the coupling moves it in r²SCAN.", "Excitons absorb light below this gap: by some tens of meV in a covalent semiconductor, by up to several tenths of an eV in an oxide, and by 1 to 4 eV where molecular ions or separate groups, such as NO₂⁻ or VO₄³⁻, hold them.", "The DFT code gives the quasiparticle levels, and our own scripts extrapolate them in plane waves and k-points and interpolate them onto a denser mesh of k-points.", "Coordinates of k are in the reciprocal axes of the conventional cell."], "caution": "Some of these results are doubtful; see the notes after them.", "structure": {"cell": {"a": 5.251, "b": 5.509, "c": 5.469, "beta": 94.39}, "sites": [["Y", "2e", 0, 0.2341, 0.25], ["Bi", "2f", 0.5, 0.7147, 0.25], ["O", "4g", 0.2442, 0.0593, 0.5709], ["O", "4g", 0.2529, 0.4508, 0.9779]], "relaxed_in": "r²SCAN", "starting_structure": "a calculated one, made by putting other elements into a structure from the Materials Project or the Crystallography Open Database and relaxing it with the learned potential PET-OMat"}, "values": {"band_gap_eV": 2.27, "gap_type": "indirect, but nearly direct", "valence_top_at": "zone-boundary point k = (0, 0.5, 0)", "conduction_bottom_at": "Γ", "least_direct_gap_eV": 2.33, "least_direct_gap_at": "Γ", "numerical_error_eV": 0.06, "quasiparticle_weight_at_valence_top": 0.71, "quasiparticle_weight_at_conduction_bottom": 0.77, "gap_between_the_same_states_in_r²SCAN_eV": 1.18, "gap_between_the_same_states_with_bare_exchange_eV": 9.1, "band_gap_with_spin_orbit_eV": 2.3, "least_direct_gap_with_spin_orbit_eV": 2.36}, "ground_state": {"method": "r²SCAN", "program": "dft", "energy_above_hull_meV_per_atom": 0, "band_gap_eV": 1.18, "band_gap_with_spin_orbit_eV": 1.21, "magnetic_order": "none"}, "notes_on_the_results": {"notes": ["Those differ slightly, which adds to the error of any difference between the runs, and can by itself fail a check.", "Other k-points, in another valley or along a flat band, lie so near an edge in energy that whether the gap is direct is too close to tell. Taken at face value, the valence band is 0.02 eV lower at a point near k = (0, 0.25, 0) than at the zone-boundary point k = (0, 0.5, 0).", "On 96 k-points, with the screening and the empty bands cut off at 100 eV, G₀W₀'s gap is an unconverged 2.16 eV. Extrapolating the mesh, from 32 and 96 points, changes that by 0.00 eV. Extrapolating the basis, by runs with harder PAW files and cutoffs of up to 260 eV on a coarser mesh, and by a remainder that is fitted to higher cutoffs in small cells, changes it by +0.11 eV. The numerical error is about ±0.06 eV, mostly from the basis."]}, "run_times": {"this_property": ["G₀W₀@r²SCAN quasiparticle energies with their ground state, 2 runs (12 atoms, 408 bands, 100 eV screening cutoff): 10 s (6 k-points) and 30 s (32 k-points) on 4 vCPUs (AMD EPYC).", "G₀W₀@r²SCAN quasiparticle energies with their ground state (12 atoms, 96 k-points, 408 bands, 100 eV screening cutoff): 41 s on 16 vCPUs (AMD EPYC).", "G₀W₀@r²SCAN quasiparticle energies with their ground state, 2 runs (12 atoms, 6 k-points): 79 s (443 bands, 105 eV screening cutoff) and 3.9 min (817 bands, 165 eV screening cutoff) on 4 vCPUs (AMD EPYC).", "G₀W₀@r²SCAN quasiparticle energies with their ground state (12 atoms, 6 k-points, 1,560 bands, 260 eV screening cutoff): 4.6 min on 16 vCPUs (AMD EPYC).", "r²SCAN single point with band energies (12 atoms, 60 k-points, bands at 36 k-points): 13 s on 4 vCPUs (AMD EPYC).", "r²SCAN+SOC single point with band energies (12 atoms, 60 k-points, with a search for the band edges over many further k-points): 11 s on 16 vCPUs (AMD EPYC).", "Together these used 1.9 vCPU-hours."]}}